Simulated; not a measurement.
{"formula": "Li5ScO4", "space_group": "P2/m", "property": "spin–orbit splittings at the band edges", "method": {"name": "r²SCAN with spin–orbit coupling", "program": "dft", "known_error": "In our tests on 11 semiconductors with no atom heavier than tellurium, r²SCAN's split-off energies were typically 5% under the measured ones (in Carrier and Wei, arXiv:cond-mat/0403409), while its gaps are usually too narrow, and its spin splittings have had only one test against measurement (Sakano et al., arXiv:1205.3005)."}, "notes": ["The bands, and so the gap, were made self-consistent with spin–orbit coupling, with no atom moved.", "The crystal has an inversion, which with time reversal keeps every level twofold, so no band's spins are split.", "The remaining notes are on the crystal's structure and ground state.", "The gap in r²SCAN is typically 20 to 30% too narrow, by our tests."], "structure": {"cell": {"a": 5.155, "b": 3.162, "c": 5.363, "beta": 91.56}, "sites": [["Li", "1a", 0, 0, 0], ["Li", "2m", 0.3838, 0, 0.679], ["Li", "2n", 0.3507, 0.5, 0.1482], ["Sc", "1f", 0, 0.5, 0.5], ["O", "2m", 0.2283, 0, 0.3396], ["O", "2n", 0.2538, 0.5, 0.8138]], "relaxed_in": "r²SCAN", "starting_structure": "a calculated one from the Open Quantum Materials Database"}, "values": {"r²SCAN_gap_without_the_coupling_eV": 4.47, "r²SCAN_gap_with_the_coupling_eV": 4.47, "valence_top_at": "Γ", "conduction_bottom_at": "Γ", "valence_spin_splitting_meV": 0, "valence_spin_splitting_coefficient_α_eV_Å": 0, "conduction_spin_splitting_meV": 0, "conduction_spin_splitting_coefficient_α_eV_Å": 0}, "ground_state": {"method": "r²SCAN", "program": "dft", "energy_above_hull_meV_per_atom": 27, "magnetic_order": "none"}, "notes_on_the_results": {"notes": ["Without the coupling, neither edge is a threefold level that lies clear of the other bands, so no split-off energy is given."]}, "run_times": {"this_property": ["r²SCAN+SOC single point with band energies (10 atoms, 90 k-points, with a search for the band edges over many further k-points): 9 s on 16 vCPUs (AMD EPYC)."]}}